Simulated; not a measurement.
{"formula": "Ir3Si7", "space_group": "Im-3m", "property": "surface energy and band edges", "of": {"face": "(2 1 1)", "terminations": ["4 Si, with 2 Si at 0.86 Å beneath it as cut", "2 Si, with Ir3Si3 at 0.29 Å beneath it as cut"]}, "method": {"name": "r²SCAN on a slab, with HSE06 for the band edges that are marked so", "program": "dft", "known_error": "In our tests on ten faces, ionisation energies were on average 0.4 eV off in HSE06 and 0.8 in r²SCAN, and up to 1.1 and 1.7 too low (MgO), and seven faces' affinities 0.3 and 0.4 eV off on average, and up to 0.9 and 1.2; the surface energy is untested."}, "notes": ["The band edges given are the crystal's own.", "Broken Si–Si bonds may be left dangling, and a face that rebonds can have a far lower energy and other band edges.", "The surface stress is rough: in our test on one face of a metal, it went from 0.8 to 1.9 N/m with the mesh and the thickness.", "The cut breaks 17.4 Ir–Si (2.46 to 2.50 Å), 1.2 Ir–Ir (2.71 Å) and 1.2 Si–Si (2.37 Å) bonds per nm², besides 5.8 Si–Si (2.83 Å) contacts, for the two new faces together.", "The slab's two sides differ, so its energy and stress are their means, and any pair of numbers is in the order of the terminations.", "The slab is bare and stoichiometric. A learned potential (PET-OMat) chose its cut and starting positions, from which r²SCAN relaxed it, with its middle held. A reconstruction may have been missed.", "The values leave out spin–orbit coupling.", "The remaining notes are on the crystal's structure and ground state.", "In an intermetallic compound, boride, carbide or silicide of a transition metal, the gap in r²SCAN can be too wide as well as too narrow."], "caution": "Some of these results are doubtful; see the notes after them.", "structure": {"cell": {"a": 8.39}, "sites": [["Ir", "12e", 0.3385, 0, 0], ["Si", "12d", 0.25, 0, 0.5], ["Si", "16f", 0.1684, 0.1684, 0.1684]], "relaxed_in": "r²SCAN", "starting_structure": "a guess, made by putting other elements into another crystal's structure, and relaxing or resizing it with learned potentials", "slab": {"atoms": 100, "thickness_A": 17.1, "surface_cell": {"a": 7.27, "b": 11.86, "gamma": 90.0}}}, "values": {"mean_surface_energy_J_per_m2": 1.49, "ionisation_energy_eV": [5.02, 4.63], "electron_affinity_eV": [4.5, 4.11], "ionisation_energy_hse06_eV": [5.1, 4.6], "electron_affinity_hse06_eV": [4.32, 3.82], "work_function_eV": [5.08, 4.69], "mean_tensile_surface_stress_averaged_over_directions_N_per_m": 0.2, "outer_atoms_move_out_from_slab_middle_A": [{"Si": {"least": -0.5, "greatest": 0.31}}, {"Si": -0.06}]}, "ground_state": {"method": "r²SCAN", "program": "dft", "energy_above_hull_meV_per_atom": 60, "magnetic_order": "none"}, "notes_on_the_results": {"notes": ["Relaxing forms new Si–Si bonds of 2.43 Å in place of severed ones.", "It moves Si atoms by up to 1.7 Å, so the values are of a face that has rearranged, and may no longer end as it was cut.", "The slab has no gap, because its faces have states of their own or charge passes between them. Moments or a larger reconstruction could open a gap and lower the energy.", "The band edges in HSE06 rest on its gap for the crystal, of 0.78 eV. In our tests on eight semiconductors of Ru or Ir, HSE06's gaps were 0.3 eV wider than measured on average, and r²SCAN's were the nearer in six.", "HSE06 was run on a mesh that is coarse for a slab with no gap, so its band edges are less sure.", "Another cut of this face gives 1.41 J/m²."]}, "run_times": {"this_property": ["The learned potential PET-OMat, first guess at the structure, which DFT may not use (20 atoms): 7 s on 4 vCPUs (AMD EPYC).", "The learned potential PET-OMat, screening and relaxations of candidate slabs, 3 runs (at most 128 atoms): from 1.8 min (1 face) to 5.0 min (7 faces) on 16 vCPUs (AMD EPYC), summing to 9.2 min.", "r²SCAN single point, 24 runs: from 11 s (100 atoms, 4 k-points, cell with vacuum) to 6.0 min (100 atoms, 40 k-points, cell with vacuum) on 16 vCPUs, summing to 47 min.", "r²SCAN single point, 4 runs: from 26 s (20 atoms, 96 k-points) to 48 s (40 atoms, 9 k-points, cell with vacuum) on 4 vCPUs (Intel Xeon), summing to 2.5 min.", "r²SCAN relaxation in a fixed cell, 15 runs (cell with vacuum): from 16 s (40 atoms, 16 k-points, 6 steps) to 4.7 min (100 atoms, 20 k-points, 8 steps) on 16 vCPUs, summing to 25 min.", "HSE06 single point with band energies (20 atoms, 4×4×4 k-mesh, bands at 2 k-points): 42 s on 16 vCPUs (AMD EPYC).", "r²SCAN single point with band energies (20 atoms, 4×4×4 k-mesh, bands at 1 k-point): 9 s on 4 vCPUs (Intel Xeon).", "HSE06 single point, 5 runs (cell with vacuum): from 93 s (60 atoms, 6 k-points) to 6.6 min (80 atoms, 6 k-points) on 16 vCPUs, summing to 17 min.", "Together these used 27 vCPU-hours.", "These runs were for 6 cuts of its faces together."]}}